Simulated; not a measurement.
{"formula": "NaAg2AcF8", "space_group": "I422", "property": "relaxed structure and formation energy", "method": {"name": "r²SCAN", "program": "dft", "known_error": "On oxides and halides in our tests, it missed measured formation enthalpies by 0.07 eV per atom and volumes by 1% on average."}, "notes": ["A learned potential took the relaxation's first steps, and DFT finished it. No distortion of lower symmetry was looked for, except any that an order of spins or orbitals brings, so the crystal may be unstable against one.", "The values with spin–orbit coupling rest on a further run, with no atom moved and the spins started along c. All the others leave it out.", "The hull is built from a list of measured and predicted phases of these elements, in the same method. Most of those were relaxed by a learned potential and then loosely by DFT, which in a few left the potential's cell as it was.", "In our tests the cohesive energies of 22 transition metals missed by 0.4 eV per atom on average, and a compound carries its elements' errors in proportion.", "The formation energy is relative to bcc Na, fcc Ag, fcc Ac and F₂ molecules.", "Our list of phases has no other structure of this formula, so none was compared.", "Actinium has no stable isotope, so this crystal is radioactive.", "Its gap is called direct or indirect in the zone of the magnetic cell, which is twice as large as the crystal's primitive cell and folds its bands.", "r²SCAN can choose the wrong magnetic order, or give one to a crystal that really has none."], "caution": "Some of these results are doubtful; see the notes after them.", "structure": {"cell": {"a": 5.693, "c": 11.228}, "sites": [["Na", "2a", 0, 0, 0], ["Ag", "4d", 0, 0.5, 0.25], ["Ac", "2b", 0, 0, 0.5], ["F", "16k", 0.192, 0.3136, 0.6218]], "relaxed_in": "r²SCAN", "before_relaxation": {"source": "a calculated one, made by putting other elements into a structure from the Materials Project or the Crystallography Open Database and relaxing it with the learned potential PET-OMat", "space_group": "I422", "cell": {"a": 5.85, "c": 11.281}, "sites": [["Na", "2a", 0, 0, 0], ["Ag", "4d", 0, 0.5, 0.25], ["Ac", "2b", 0, 0, 0.5], ["F", "16k", 0.1833, 0.3132, 0.6197]]}}, "values": {"formation_energy_eV_per_atom": -2.66, "energy_above_hull_meV_per_atom": 27, "cohesive_energy_eV_per_atom": 4.11, "band_gap_eV": 1.35, "gap_is_direct": false, "least_direct_gap_eV": 1.43, "density_g_per_cm3": 5.64, "volume_Å3_per_atom": 15.16, "magnetic_order": "antiferromagnetic", "kind_of_order_is_decided_in_this_method": true, "net_moment_μB_per_formula_unit": 0.0, "formation_energy_with_spin_orbit_eV_per_atom": -2.66, "band_gap_with_spin_orbit_eV": 1.3, "dimensions_of_bonding": 3, "is_polar": false, "nearest_neighbours_Å": {"Ag–F": 2.1, "Na–F": 2.46, "Ac–F": 2.5}, "neighbours": {"Na": "8 F at 2.46 Å", "Ag": "8 F (4 at 2.10 and 4 at 2.89 Å) [AgF₄ square, angles 87 to 93°]", "Ac": "8 F at 2.50 Å", "F": "2 Ag at 2.10 and 2.89 Å, 1 Na at 2.46 Å and 1 Ac at 2.50 Å"}, "shortest_distances_of_other_pairs_Å": {"Na–Ag": 4.0, "Ag–Ac": 4.0}, "lowest_mixture_of_other_formulas": [{"formula": "AgF2", "space_group": "Pbca", "share_of_atoms": 0.375, "formation_energy_eV_per_atom": -1.328, "structure_is_from": "the Materials Project"}, {"formula": "AcF3", "space_group": "P6_3cm", "share_of_atoms": 0.333, "formation_energy_eV_per_atom": -4.577, "structure_is_by_analogy": true}, {"formula": "Na2AgF4", "space_group": "P2_1/c", "share_of_atoms": 0.292, "formation_energy_eV_per_atom": -2.275, "structure_is_from": "the Materials Project"}], "energy_above_that_mixture_meV_per_atom": 27}, "notes_on_the_results": {"notes": ["Through its 8 F, Na shares edges with 8 Ag and 4 Ac. Through its 8 F, Ag shares edges with 4 Na, 4 Ag and 4 Ac. Through its 8 F, Ac shares edges with 4 Na and 8 Ag.", "Without a U, the gap in r²SCAN of a compound with moments on an open d shell can be several times too narrow."]}, "run_times": {"relaxation_and_ground_state": ["The learned potential PET-MAD, first guess at the structure, which DFT may not use (12 atoms): 11 s on 4 vCPUs (Intel Xeon).", "r²SCAN single point, 13 runs: from 14 s (12 atoms, 75 k-points, light settings) to 1.7 min (24 atoms, 32 k-points, spin-polarised, light settings) on 4 vCPUs, summing to 9.9 min.", "r²SCAN relaxation (12 atoms, 75 k-points, spin-polarised, 5 steps): 3.7 min on 4 vCPUs (Intel Xeon Platinum 8259CL).", "r²SCAN single point with band energies, 3 runs (24 atoms, spin-polarised): from 96 s (16 k-points, bands at 13 k-points) to 7.4 min (100 k-points, bands at 43 k-points) on 4 vCPUs (Intel Xeon), summing to 14 min.", "r²SCAN+SOC single point with band energies (24 atoms, 16 k-points, bands at 13 k-points): 2.1 min on 16 vCPUs (AMD EPYC).", "Together these used 2.4 vCPU-hours."]}}